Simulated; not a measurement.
{"formula": "HgGa2Se4", "space_group": "I-4", "property": "the gap's shift by zero-point motion and by warming, and its slope", "method": {"name": "the gap with temperature, starting from the crystal as relaxed in r²SCAN+rVV10", "program": "VASP 6.6.1; our DFT code; the learned potential PET-OMAD; the learned potential PET-MAD", "settings": {"functional": "r2SCAN"}, "run_in": "r²SCAN", "by_quantity": ["band gap: r²SCAN+rVV10's gap plus its shift to 300 K, by r²SCAN's harmonic phonons, and in part a learned potential's expansion of a structure that it relaxed and DFT didn't", "slope of the gap with temperature, zero-point shift of the gap: r²SCAN's harmonic phonons, and in part a learned potential's expansion of a structure that it relaxed and DFT didn't"], "in_general": "Second-order perturbation theory (Allen, Heine and Cardona, non-adiabatic) shifts the ground state's band edges by PBEsol's or r²SCAN's harmonic phonons, corrected for long polar waves. Thermal expansion comes from a learned potential, which relaxes the crystal itself, and its effect from the ground state's method. Anharmonicity, spin–orbit coupling and excitons are omitted. PBE's zero-point shifts mostly lie within 25% of measured ones (Miglio and others, 2020), and slopes are usually too gentle. A run that names no functional takes r²SCAN where the tool allows that for the crystal, and otherwise PBEsol. In our tests on 15 crystals, r²SCAN's zero-point shifts were 40% over measured ones at the median. PBEsol's shifts are ABINIT's or Quantum ESPRESSO 7.5's, with our own pseudopotentials. r²SCAN's are VASP's, from displaced supercells. Our scripts join the sums and work out α, the expansion, supercells' force constants and, outside ABINIT, the longest waves."}, "structure": {"cell": {"a": 5.756, "c": 10.782}, "sites": [["Hg", "2a", 0, 0, 0], ["Ga", "2b", 0, 0, 0.5], ["Ga", "2c", 0, 0.5, 0.25], ["Se", "8g", 0.2227, 0.24, 0.64]], "relaxed_in": "r²SCAN+rVV10", "starting_structure": "a calculated one from the Materials Project"}, "values": {"zero-point_shift_of_the_gap_with_r²SCAN's_phonons_in_meV": -68, "shift_of_the_gap_at_300_K_from_the_static_crystal's_with_r²SCAN's_phonons_in_meV": -178, "change_of_the_gap_with_temperature_near_300_K_with_r²SCAN's_phonons_in_meV/K": -0.488, "change_of_the_gap_with_temperature_near_300_K_at_a_fixed_lattice_with_r²SCAN's_phonons_in_meV/K": -0.424, "zero-point_shift_of_the_gap_at_a_fixed_lattice_with_r²SCAN's_phonons_in_meV": -61, "shift_of_the_gap_at_300_K_at_a_fixed_lattice_with_r²SCAN's_phonons_in_meV": -158, "band_gap_at_300_K_with_r²SCAN's_phonons_in_eV": 1.23, "Fröhlich_coupling_α_of_the_more_strongly_coupled_carrier_with_r²SCAN's_phonons": 1.0}, "notes_on_the_results": {"notes": ["The gap with temperature, by the non-adiabatic theory of Allen, Heine and Cardona in VASP, with r²SCAN's electrons and harmonic phonons in the ground state's own cell. Between the ground state's band edges this calculation has a gap of 1.43 eV.", "At a fixed lattice, zero-point motion moves the valence edge (at Γ) by +36 meV and the conduction edge (at Γ) by −25, and so the gap by −61. At 300 K these are +90, −68 and −158 meV.", "For comparison, the long-range field of polar phonons alone would bind a hole by 20 meV (α = 1, with ⟨√m⟩² = 0.54 electron masses), and an electron by 10 meV (α = 0.52, with ⟨√m⟩² = 0.14 electron masses). That is Fröhlich's αħω, with ε∞ = 7.6, ε₀ = 12.2 and a mean polar phonon of 20 meV. The Born charges and ε∞ are by perturbation theory in our DFT code, with r²SCAN.", "The phonons' mean energy is 18 meV. The atoms' root mean square displacements along one axis at 0 and 300 K are, in pm: Ga 4.5 and 10.7; Se 4.4 and 10.7; Hg 4.3 and 13.9.", "The thermal expansion is by the quasi-harmonic approximation to first order, in the learned potential PET-OMAD, on a structure that the potential relaxed and DFT didn't. Put on the ground state's own cell, it changes the volume by +0.38% at 0 K and +1.15% at 300 K, by which temperature it has changed a by +0.38% and c by +0.39%. In r²SCAN+rVV10 that moves the gap by −7 and −20 meV, with a slope of −0.064 meV/K near 300 K. A second learned potential, PET-MAD, gives its own expansion, likewise of a structure that it relaxed, by which the gap in r²SCAN+rVV10 moves by −7 and −20 meV, with a slope of −0.062 meV/K. Such potentials' expansions are typically 10 to 20% off measurement, and they often err on which axis expands more.", "In all, the gap lies −68 meV from the static crystal's at 0 K, and −178 meV at 300 K. Near 300 K it changes by −0.488 meV/K: −0.424 by vibrations and −0.064 by expansion. With r²SCAN+rVV10's static gap of 1.41 eV, that leaves 1.23 eV at 300 K.", "The phonons were calculated in one supercell, of 56 atoms and with one wave vector for its electrons, and interpolated to a mesh of 18×18×18, with a correction for longer polar waves. Halving that mesh moves the shifts at 0 and 300 K by 12 and 1 meV, and the slope by 0.04 meV/K. The sum's broadening, of 20 meV, makes the polar phonons' part of the slope a tenth or two too steep. The interpolation has the atoms' dipoles but not their quadrupoles, which overstates the piezoelectric coupling to sound, and can steepen the gap's fall by a few hundredths of a meV/K. Spin–orbit coupling is left out, which with Hg can change an edge and its shift."], "on_the_method": {"caveats": ["A second learned potential, PET-MAD, gives its own expansion, likewise of a structure that it relaxed, by which the gap in r²SCAN+rVV10 moves by −7 and −20 meV, with a slope of −0.062 meV/K. Such potentials' expansions are typically 10 to 20% off measurement, and they often err on which axis expands more."]}}, "run_times": {"this_calculation": ["Our DFT code, r²SCAN single point (7 atoms, 128 k-points): 10 s on 4 vCPUs (Intel Xeon).", "Our DFT code, r²SCAN DFPT permittivity and Born charges with their ground state (7 atoms, 128 k-points, 128-point k-mesh for the density and further k-points of its own for the field's response): 26 s on 16 vCPUs (AMD EPYC).", "The learned potential PET-OMAD, relaxation, and quasi-harmonic phonons in supercells (7-atom unit cell): 74 s on 4 vCPUs (AMD EPYC).", "Our DFT code, r²SCAN+rVV10 single point, 7 runs (7 atoms, 245 k-points): 14 to 15 s each on 4 vCPUs (Intel Xeon), summing to 1.7 min.", "Our DFT code, r²SCAN+rVV10 single point with band energies, 7 runs (7 atoms, 4×4×4 k-mesh, bands at 44 k-points): 11 to 12 s each on 4 vCPUs (Intel Xeon), summing to 83 s.", "The learned potential PET-MAD, relaxation, and quasi-harmonic phonons in supercells (7-atom unit cell): 89 s on 4 vCPUs (AMD EPYC)."]}}